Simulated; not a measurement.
{"formula": "CePuCl6", "space_group": "P-6", "property": "refractive index and optical absorption", "method": {"name": "r²SCAN+U by independent particles, moved to HSE06's gap, without excitons, local fields, phonons or spin–orbit coupling", "program": "dft", "known_error": "We have no test on magnets, and in our tests on 54 other crystals with direct gaps over 1.2 eV, it missed the refractive index measured below the gap by 3% on average."}, "notes": ["Spin–orbit coupling, which is left out, splits a partly filled f shell, and may change the gap and this spectrum markedly.", "The onsets share the error of HSE06's gap. We have no test on such magnets, and in our tests on four magnetic dioxides of actinides HSE06 missed the measured gap by 0.3 eV on average.", "The remaining notes are on the crystal's structure and ground state.", "A partly filled 5f shell has several states in r²SCAN, and a calculation can end in one that is up to 0.1 eV per atom above the lowest, with another gap and another ranking of the magnetic orders.", "r²SCAN puts the filled 5f levels of plutonium too high and the empty ones too low, so the real gap may be much wider than r²SCAN's, as it was by 1.5 to 2 eV in our tests of three dioxides.", "With spin–orbit coupling a gap in r²SCAN+U is usually too narrow, so it needn't be nearer the real one than the gap without.", "r²SCAN+U can choose the wrong magnetic order, or give one to a crystal that really has none."], "caution": "Some of these results are doubtful; see the notes after them.", "values": {"refractive_index_at_long_wavelengths": 1.84, "electronic_permittivity": 3.39, "refractive_index_at_589_nm": 1.87, "refractive_index_at_589_nm_by_polarisation": {"across c": 1.85, "along c": 1.91}, "birefringence_at_long_wavelengths": 0.05, "birefringence_at_589_nm": 0.058, "abbe_number": 39, "onset_of_direct_absorption_at_1_per_μm_eV": 3.43, "onset_above_band_gap_eV": 0.14, "onset_of_direct_absorption_at_10_per_μm_eV": 6.43, "direct_absorption_at_589_nm_per_μm": 0, "efficiency_of_an_ideal_solar_cell_0.5_μm_thick_by_direct_absorption_percent": 1.1}, "structure": {"cell": {"a": 7.469, "c": 4.299}, "sites": [["Ce", "1a", 0, 0, 0], ["Pu", "1d", "1/3", "2/3", 0.5], ["Cl", "3j", 0.0579, 0.4221, 0], ["Cl", "3k", 0.2784, 0.2502, 0.5]], "relaxed_in": "r²SCAN+U (U = 1 eV on Ce)", "starting_structure": "a calculated one from the Open Quantum Materials Database"}, "ground_state": {"method": "r²SCAN+U", "program": "dft", "energy_above_hull_meV_per_atom": 1, "magnetic_order": "ferromagnetic", "kind_of_order_is_decided_in_this_method": false}, "notes_on_the_results": {"notes": ["Every transition is moved up by 2.52 eV, which makes the least direct gap 3.43 eV, as in HSE06. The band gap in HSE06 is 3.29 eV, and without phonons nothing is absorbed between the two.", "The transition across r²SCAN+U's least direct gap, at L, is forbidden or nearly so: its Kane energy 2|p|²/m is under 0.01 eV. No transition at that point up to 3.0 eV higher has a mean Kane energy of 1 eV.", "The polarisations' onsets lie close together: their spread, from where one reaches 1 per μm to where all do, is 0.02 eV.", "Up to 10 eV, the mean ε₂, smoothed by 0.1 eV, has a peak of 0.40 at 5.5 eV.", "The shift exceeds the gap that it corrects, so the strength of the absorption near the edge is uncertain. Where that absorption is strong, the index is uncertain too, even at long wavelengths. In a magnet one shift for all transitions is crude, and those within an ion's own shell, which colour many such crystals, are missing. Its magnetic order, with its orbitals, has less symmetry than the given structure, and so adds to any difference between polarisations. Domains, or warmth, would average that part out. With Pu, spin–orbit coupling could lower the edge by anything from almost nothing to about 1.2 eV, and no value from this spectrum is corrected for that. If p, d or f levels of Pu form a band edge, spin–orbit coupling mixes them, which can brighten a weak or forbidden transition, though not one that parity forbids. r²SCAN+U misplaces the f levels of Ce and Pu, so the transitions from or to them are unreliable.", "The order of its spins splits polarisations that the given structure makes alike, so the spread of the onsets is unsure, and the birefringence may owe something to that order.", "The remaining notes are on the crystal's structure and ground state.", "The ground state's moments on plutonium are the spins alone, without the orbital moments that spin–orbit coupling brings. The real moments on plutonium, and their order, may be quite different, or they may vanish.", "The magnetic order is undecided, since the lowest states are too close to rank with confidence.", "The magnetic order is in doubt, since the runs that ranked the orders may have filled the orbitals differently.", "An order of the f orbitals strains the crystal by up to 0.4% and shifts atoms by up to 0.02 Å, which is averaged out in the structure that is given."]}, "run_times": {"this_property": ["HSE06 single point with band energies, 2 runs (8 atoms, 45 k-points, bands at 10 k-points, spin-polarised): 4.5 to 8.1 min each on 16 vCPUs.", "PBEsol+U single point, 2 runs (8 atoms, 12 k-points, spin-polarised): 16 s to 1.9 min each on 4 vCPUs (Intel Xeon).", "PBEsol+U search for the lowest filling of the orbitals (8 atoms, 12 k-points, spin-polarised, light settings): 86 s on 4 vCPUs (Intel Xeon).", "r²SCAN+U single point with independent-particle optics, 2 runs (8 atoms, 200 k-points, spin-polarised): 3.3 min (1 k-point for the optics, 37 empty bands) and 18 min (63 empty bands, k·p interpolation between the k-points) on 16 vCPUs (Intel Xeon).", "Together these used 9.2 vCPU-hours."]}}